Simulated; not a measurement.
{"formula": "La3Si4", "space_group": "Immm", "property": "relaxed structure and formation energy", "method": {"name": "r²SCAN", "program": "dft", "known_error": "On alloys and other crystals with few anions or none in our tests, it missed measured formation enthalpies by 0.05 eV per atom and volumes by 1.5% on average. Its competing phases and elements may have used one too. Put on one zero, their energies agreed within 0.13 meV per atom in nine of ten, but about one magnetic run in fifty ended in another state."}, "notes": ["A learned potential took the relaxation's first steps, and DFT finished it. No distortion of lower symmetry was looked for, except any that an order of spins or orbitals brings, so the crystal may be unstable against one.", "The hull is built from a list of measured and predicted phases of these elements, in the same method. Most of those were relaxed by a learned potential and then loosely by DFT, which in a few left the potential's cell as it was.", "The states at the Fermi level are averaged over about 0.1 eV.", "A label such as La1 counts that element's sites, in the structure's order.", "The formation energy is relative to double hcp La and diamond Si."], "caution": "Some of these results are doubtful; see the notes after them.", "structure": {"cell": {"a": 4.01, "b": 4.579, "c": 18.288}, "sites": [["La", "2a", 0, 0, 0], ["La", "4j", 0.5, 0, 0.1823], ["Si", "4i", 0, 0, 0.4352], ["Si", "4j", 0.5, 0, 0.3603]], "relaxed_in": "r²SCAN", "before_relaxation": {"source": "a calculated one from the Alexandria database", "space_group": "Immm", "cell": {"a": 4.004, "b": 4.574, "c": 18.226}, "sites": [["La", "2a", 0, 0, 0], ["La", "4j", 0.5, 0, 0.1815], ["Si", "4i", 0, 0, 0.4348], ["Si", "4j", 0.5, 0, 0.3585]]}}, "values": {"formation_energy_eV_per_atom": -0.783, "energy_above_hull_meV_per_atom": 0, "cohesive_energy_eV_per_atom": 5.13, "band_gap_eV": 0.0, "states_at_fermi_level_per_eV_per_atom": 0.53, "unenhanced_sommerfeld_coefficient_mJ_per_K2_per_mol_of_atoms": 1.26, "density_g_per_cm3": 5.23, "volume_Å3_per_atom": 23.99, "magnetic_order": "ferromagnetic", "kind_of_order_is_decided_in_this_method": false, "net_moment_μB_per_formula_unit": 0.6, "dimensions_of_bonding": 3, "is_polar": false, "nearest_neighbours_Å": {"Si–Si": 2.37, "La–Si": 3.14}, "neighbours": {"La1": "12 Si (8 at 3.27 and 4 at 3.43 Å) and 6 La (4 at 3.89 and 2 at 4.01 Å)", "La2": "7 Si (6 at 3.14 and 1 at 3.25 Å) and 8 La (2 at 3.89, 4 at 3.92 and 2 at 4.01 Å)", "Si1": "3 Si (1 at 2.37 and 2 at 2.43 Å) and 6 La (2 at 3.14 and 4 at 3.27 Å)", "Si2": "2 Si at 2.43 Å (111° apart) and 7 La (4 at 3.14, 1 at 3.25 and 2 at 3.43 Å)"}, "lowest_mixture_of_other_formulas": [{"formula": "La3Si5", "space_group": "P-62c", "share_of_atoms": 0.571, "formation_energy_eV_per_atom": -0.753, "structure_is_by_analogy": true}, {"formula": "LaSi", "space_group": "Cmcm", "share_of_atoms": 0.429, "formation_energy_eV_per_atom": -0.809, "structure_is_from": "the Materials Project"}], "energy_above_that_mixture_meV_per_atom": -6}, "notes_on_the_results": {"notes": ["Learned potentials relaxed some other structures of this formula and put them higher, and DFT didn't calculate them. The nearest is in space group Cmcm, and is estimated to lie about 90 meV per atom higher.", "The relaxed crystal is itself among the listed phases, one from Alexandria.", "The magnetic order is undecided, since a rougher run with opposed spins, which are slight within the atomic spheres, ended near or below parallel spins and wasn't followed up. DFT often gives a metal weak moments that the real one lacks, so this one's may not be real."]}, "run_times": {"relaxation_and_ground_state": ["The learned potential PET-MAD, first guess at the structure, which DFT may not use (7 atoms): 14 s on 4 vCPUs (AMD EPYC).", "r²SCAN single point, 9 runs: from 7 s (7 atoms, 240 k-points, light settings) to 35 s (7 atoms, 240 k-points, spin-polarised, light settings) on 4 vCPUs (AMD EPYC), summing to 2.5 min.", "r²SCAN single point, 4 runs (spin-polarised): from 12 s (14 atoms, 120 k-points, light settings) to 17 s (14 atoms, 100 k-points, light settings) on 16 vCPUs (AMD EPYC), summing to 58 s.", "r²SCAN relaxation, 2 runs (7 atoms, 243 k-points, 5 steps): 9 s and 15 s (spin-polarised) on 16 vCPUs (AMD EPYC).", "r²SCAN single point with band energies (7 atoms, 512 k-points, bands at 239 k-points, spin-polarised): 30 s on 16 vCPUs (AMD EPYC).", "Together these used 41 vCPU-minutes."]}}